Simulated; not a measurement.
{"formula": "SrZrWO6", "space_group": "P-31c", "property": "lattice thermal conductivity", "of": {"temperature_K": 600}, "method": {"name": "the phonons' Boltzmann equation with three-phonon, four-phonon and isotope scattering, and wave-like tunnelling between branches, on forces from r²SCAN", "program": "The DFT code, phono3py 4.13 and FourPhonon 1.3, with our own scripts for the force constants", "known_error": "In our test of r²SCAN near 300 K on 7 crystals with such strongly damped phonons, it was typically a factor of 1.4 from the measured value, and mostly too low."}, "notes": ["The crystal is taken as perfectly ordered, and any mixing of its elements on one kind of site, as in a solid solution, would usually lower the conductivity, and greatly if their masses differ widely.", "The conductivity is a mean over directions, for the perfect lattice as it is at 0 K, whether or not that survives to this temperature.", "The force constants were fitted to the forces in 78 randomly displaced supercells, with Born charges found by perturbation theory with r²SCAN.", "The strongest bonds set the cubic forces' share, which says little of a loosely held atom.", "The carriers' medians are weighted by the heat that each mode carries, and that of the free path needn't be the product of the other two. These medians follow whichever modes still carry the heat, so more scattering can raise them.", "Branches are counted from the lowest at each wavevector.", "The phonons' mesh has 405 wavevectors, and a listed mode's share of the heat is that of all its equivalent wavevectors together. The modes nearest Γ also stand for the longer waves that the mesh misses, so their shares, and those of the lowest frequencies, depend on the mesh.", "Tunnelling between branches is in the conductivity, and is left out of the shares of the heat and of the medians.", "Wavevectors q are in the reciprocal axes of the conventional cell.", "The values leave out spin–orbit coupling.", "The remaining notes are on the crystal's structure and ground state.", "In a wide-gap oxide of Ti, V, Nb, Ta, Mo or W, the gap in r²SCAN is typically 0 to 15% below the measured edge of absorption, by our tests."], "caution": "Some of these results are doubtful; see the notes after them.", "structure": {"cell": {"a": 5.379, "c": 10.501}, "sites": [["Sr", "2b", 0, 0, 0], ["Zr", "2c", "1/3", "2/3", 0.25], ["W", "2d", "2/3", "1/3", 0.25], ["O", "12i", 0.0231, 0.3895, 0.6465]], "relaxed_in": "r²SCAN", "starting_structure": "a calculated one from the Alexandria database"}, "values": {"isochoric_heat_capacity_MJ_per_m3_K": 2.62}, "ground_state": {"method": "r²SCAN", "program": "dft", "energy_above_hull_meV_per_atom": 105, "magnetic_order": "none"}, "notes_on_the_results": {"notes": ["The conductivity would be 13% higher without four-phonon scattering, and unchanged in the relaxation-time approximation.", "Our own correction for the longest sound waves, which phono3py's mesh samples poorly, gives 10% of the conductivity.", "The grains' walls are taken to scatter every phonon. The conductivity in grains includes 0.53 W/(m K) of tunnelling, which was calculated again with the walls' scattering added to the modes' widths. The values by axis within one grain include tunnelling.", "Tunnelling isn't calculated again for the mean values without four-phonon scattering and with one isotope of each element, but is held at 0.53 W/(m K).", "By the fitted force constants, the lowest optical mode at Γ is 44 cm⁻¹, moving the atoms mostly along c, with 58% of its kinetic energy on W and 40% on Zr; and the lowest mode of the waves that double the cell, at M, is 28 cm⁻¹, with 49% of its kinetic energy on Sr, 20% on Zr, 19% on W and 12% on O. Under 40 cm⁻¹ the fit can be off by tens of cm⁻¹, and can hide a weak instability. A mode can be low because its atoms are heavy, so these shares needn't show which atom is held most loosely. But a separate calculation by frozen waves gave 27 cm⁻¹ for the lowest optical mode at Γ. So at least one of the two calculations is off there, and the conductivity may be too.", "At 600 K its phonons are strongly damped. Heat then also shifts their frequencies, which is left out, and can change the value by a third or more.", "A separate calculation of its harmonic spectrum, by frozen waves, found no imaginary mode at its own wavevectors."]}, "run_times": {"this_property": ["Drawing of randomly displaced supercells: 2 s on 4 vCPUs (AMD EPYC).", "r²SCAN single point, 42 runs: from 13 s (54 atoms, 4 k-points) to 44 s (90 atoms, 2 k-points) on 4 vCPUs, summing to 20 min.", "r²SCAN single point, 40 runs: from 12 s (54 atoms, 2×2×2 k-mesh) to 43 s (90 atoms, 2×2×2 k-mesh) on 16 vCPUs (Intel Xeon), summing to 14 min.", "r²SCAN DFPT permittivity and Born charges with their ground state (18 atoms, 48 k-points, further k-points of its own for the field's response): 18 s on 16 vCPUs (Intel Xeon).", "phono3py and FourPhonon, phonon Boltzmann transport with three-phonon scattering and randomly sampled four-phonon processes, after a fit of force constants to given forces (18 atoms, 405 three-phonon q-points): 4.1 min on 16 vCPUs (AMD EPYC).", "Together these used 6.2 vCPU-hours."]}}